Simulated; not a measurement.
{"formula": "BiScO3", "space_group": "R-3", "property": "lattice thermal conductivity", "of": {"temperature_K": 300}, "method": {"name": "the phonons' Boltzmann equation with three-phonon, four-phonon and isotope scattering, and wave-like tunnelling between branches, on forces from r²SCAN", "program": "The DFT code, phono3py 4.13 and FourPhonon 1.3, with our own scripts for the force constants", "known_error": "In our test of r²SCAN near 300 K on 7 crystals with such strongly damped phonons, it was typically a factor of 1.4 from the measured value, and mostly too low."}, "notes": ["The crystal is taken as perfectly ordered, and any mixing of its elements on one kind of site, as in a solid solution, would usually lower the conductivity, and greatly if their masses differ widely.", "The conductivity is a mean over directions, for the perfect lattice as it is at 0 K, whether or not that survives to this temperature.", "The force constants were fitted to the forces in 142 randomly displaced supercells, with Born charges found by perturbation theory with r²SCAN.", "The strongest bonds set the cubic forces' share, which says little of a loosely held atom.", "The carriers' medians are weighted by the heat that each mode carries, and that of the free path needn't be the product of the other two. These medians follow whichever modes still carry the heat, so more scattering can raise them.", "Branches are counted from the lowest at each wavevector.", "The phonons' mesh has 1,089 wavevectors, and a listed mode's share of the heat is that of all its equivalent wavevectors together. The modes nearest Γ also stand for the longer waves that the mesh misses, so their shares, and those of the lowest frequencies, depend on the mesh. The four-phonon rates are sampled at random, so the lifetime and share of a mode that is scattered mostly that way can be far off.", "Tunnelling between branches is in the conductivity, and is left out of the shares of the heat and of the medians.", "Wavevectors q are in the reciprocal axes of the conventional cell.", "The vibrations are calculated without spin–orbit coupling, which can shift them with such heavy atoms.", "The remaining notes are on the crystal's structure and ground state.", "With spin–orbit coupling a gap in r²SCAN is usually too narrow, so it needn't be nearer the real one than the gap without."], "caution": "Some of these results are doubtful; see the notes after them.", "values": {"conductivity_W_per_m_K": 2.5, "conductivity_by_axis_W_per_m_K": {"a": 2.7, "b": 2.7, "c": 2.2}, "isotopically_pure_conductivity_W_per_m_K": 2.5, "conductivity_in_100_nm_grains_W_per_m_K": 2.1, "conductivity_by_axis_within_one_100_nm_grain_W_per_m_K": {"a": 2.2, "b": 2.2, "c": 1.9}, "frequency_below_which_heat_is_carried_in_100_nm_grains_cm-1": {"50%": 63, "90%": 325}, "percent_of_heat_by_the_lowest_three_branches_in_100_nm_grains": 54, "lattice_thermal_diffusivity_mm2_per_s": 1.0, "isochoric_heat_capacity_MJ_per_m3_K": 2.5, "heat_carriers": {"median_free_path_nm": 16, "median_speed_km_per_s": 2.4, "median_lifetime_ps": 6.4, "percent_of_heat_capacity_that_carries_half_the_heat": 0.7}, "frequency_below_which_heat_is_carried_cm-1": {"50%": 45, "90%": 297}, "percent_of_heat_by_frequency_cm-1": {"0 to 50": 53, "50 to 100": 15, "100 to 150": 5, "150 to 200": 6, "200 to 250": 5, "250 to 300": 5, "300 to 350": 4, "350 to 400": 2, "over 400": 4}, "percent_of_heat_by_branch": {"1": 18, "2": 31, "3": 17, "4": 4, "5": 2, "6": 1, "7 to 30": 28}, "modes_that_carry_the_most_heat": [{"branch": 2, "at": "q = (1/11, 0, 0)", "equivalent_wavevectors": 6, "frequency_cm-1": 17, "speed_km_per_s": 2.9, "lifetime_ps": 65, "percent_of_heat": 7.8}, {"branch": 3, "at": "q = (1/11, 0, 0)", "equivalent_wavevectors": 6, "frequency_cm-1": 33, "speed_km_per_s": 5.1, "lifetime_ps": 16, "percent_of_heat": 5.9}, {"branch": 1, "at": "q = (1/11, 0, 0)", "equivalent_wavevectors": 6, "frequency_cm-1": 15, "speed_km_per_s": 2.5, "lifetime_ps": 57, "percent_of_heat": 5.1}, {"branch": 2, "at": "q = (0, 1/11, 1/3)", "equivalent_wavevectors": 6, "frequency_cm-1": 24, "speed_km_per_s": 2.6, "lifetime_ps": 27, "percent_of_heat": 3.0}, {"branch": 1, "at": "q = (1/11, 0, 1/3)", "equivalent_wavevectors": 6, "frequency_cm-1": 24, "speed_km_per_s": 2.5, "lifetime_ps": 24, "percent_of_heat": 2.4}, {"branch": 1, "at": "q = (0, 1/11, 1/3)", "equivalent_wavevectors": 6, "frequency_cm-1": 22, "speed_km_per_s": 2.2, "lifetime_ps": 28, "percent_of_heat": 2.2}, {"branch": 3, "at": "q = (0, 0, 1/3)", "equivalent_wavevectors": 2, "frequency_cm-1": 31, "speed_km_per_s": 3.9, "lifetime_ps": 19, "percent_of_heat": 2.0}, {"branch": 3, "at": "q = (1/11, 0, 1/3)", "equivalent_wavevectors": 6, "frequency_cm-1": 43, "speed_km_per_s": 3.9, "lifetime_ps": 8.7, "percent_of_heat": 2.0}], "heat_capacity_weighted_anharmonic_linewidth_percent_of_frequency": 6.4, "cubic_forces_at_classical_thermal_displacements_percent_of_harmonic": 15, "four_phonon_percent_of_heat_carrying_phonons_scattering": 19, "tunnelling_percent_of_conductivity": 29}, "structure": {"cell": {"a": 5.714, "c": 14.603}, "sites": [["Bi", "6c", 0, 0, 0.1378], ["Sc", "6c", 0, 0, 0.3538], ["O", "18f", 0.0296, 0.4152, 0.9178]], "relaxed_in": "r²SCAN", "starting_structure": "a calculated one from the Alexandria database"}, "ground_state": {"method": "r²SCAN", "program": "dft", "energy_above_hull_meV_per_atom": 93, "magnetic_order": "none"}, "notes_on_the_results": {"notes": ["The conductivity would be 18% higher without four-phonon scattering, and unchanged in the relaxation-time approximation.", "Our own correction for the longest sound waves, which phono3py's mesh samples poorly, gives 10% of the conductivity.", "The grains' walls are taken to scatter every phonon. The conductivity in grains includes 0.73 W/(m K) of tunnelling, which was calculated again with the walls' scattering added to the modes' widths. The values by axis within one grain include tunnelling.", "Tunnelling isn't calculated again for the mean values without four-phonon scattering and with one isotope of each element, but is held at 0.73 W/(m K).", "By the fitted force constants, the lowest optical mode at Γ is 99 cm⁻¹, moving the atoms mostly along c, with 96% of its kinetic energy on Bi; and the lowest mode of the waves that double the cell, at q = (0, 1/2, 1), is 35 cm⁻¹, moving the atoms mostly perpendicular to c, with 97% of its kinetic energy on Bi. Under 40 cm⁻¹ the fit can be off by tens of cm⁻¹, and can hide a weak instability. A mode can be low because its atoms are heavy, so these shares needn't show which atom is held most loosely.", "At 300 K its phonons are strongly damped. Heat then also shifts their frequencies, which is left out, and can change the value by a third or more.", "A separate calculation of its harmonic spectrum, by frozen waves, found no imaginary mode at its own wavevectors.", "The remaining notes are on the crystal's structure and ground state.", "Another structure of this formula, one from the Materials Project in space group C2/c, lies 68 meV per atom below the crystal.", "Without spin–orbit coupling, a wide gap in r²SCAN of an oxide of Bi is typically within about 10% of the measured edge of absorption."]}, "run_times": {"this_property": ["Drawing of randomly displaced supercells: 1 s on 4 vCPUs (AMD EPYC).", "r²SCAN single point, 100 runs: from 16 s (30 atoms, 9 k-points) to 42 s (40 atoms, 12 k-points) on 4 vCPUs (Intel Xeon), summing to 46 min.", "r²SCAN single point, 46 runs (50 atoms): from 11 s (2×2×2 k-mesh) to 25 s (9 k-points) on 16 vCPUs (Intel Xeon), summing to 13 min.", "r²SCAN DFPT permittivity and Born charges with their ground state (10 atoms, 5×5×5 k-mesh, further k-points of its own for the field's response): 19 s on 16 vCPUs (Intel Xeon).", "phono3py and FourPhonon, phonon Boltzmann transport with three-phonon scattering and randomly sampled four-phonon processes, after a fit of force constants to given forces (10 atoms, 1,089 three-phonon q-points): 3.3 min on 16 vCPUs (AMD EPYC).", "Together these used 7.4 vCPU-hours."]}}